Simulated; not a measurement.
{"formula": "LaCd", "space_group": "Pm-3m", "property": "a calculation that gave no result", "of": {"calculation": "magnetocrystalline anisotropy", "settings": {"functional": "r2SCAN", "self-consistent": false}}, "method": {"name": "magnetocrystalline anisotropy, for the crystal as relaxed in r²SCAN", "program": "dft"}, "caution": "The crystal's structure or ground state is in some doubt; see the notes after the results.", "structure": {"cell": {"a": 3.93}, "sites": [["La", "1a", 0, 0, 0], ["Cd", "1b", 0.5, 0.5, 0.5]], "relaxed_in": "r²SCAN", "starting_structure": "a measured one from the Crystallography Open Database"}, "ground_state": {"method": "r²SCAN", "program": "dft", "energy_above_hull_meV_per_atom": 0, "magnetic_order": "ferromagnetic"}, "notes_on_the_results": {"notes": ["No orbital moments are given, since the spins' response to spin–orbit coupling could not be solved. By its cubic symmetry the crystal has no anisotropy of second order.", "The remaining notes are on the crystal's structure and ground state.", "DFT often gives a metal weak moments that the real one lacks, so this one's may not be real."]}, "run_times": {"this_calculation": ["r²SCAN single point with force-theorem magnetic anisotropy, stopped by an error (2 atoms, 686 k-points, spin-polarised): 4 s on 16 vCPUs (AMD EPYC)."]}}